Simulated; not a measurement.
{"formula": "K3NiNp2O9", "space_group": "P-3m1", "property": "magnetic ground state among collinear orders", "method": {"name": "r²SCAN+U (U = 2.4 eV on Ni)", "program": "dft", "known_error": "On oxides and halides with a U in our tests, it told rightly whether a magnet has a net moment or is an antiferromagnet in 158 of 184, missed measured ordered moments by 0.3 μB on average, and gave an order to 10 of 11 that really have none."}, "notes": ["The moments are spins alone, and a site's is that within a sphere whose radius is about 0.4 of its atom's shortest bond.", "The values with spin–orbit coupling rest on a further run, with no atom moved and the spins started along c. All the others leave it out. A small change in an actinide's spin doesn't show that the coupling matters little.", "A partly filled 5f shell has several states in r²SCAN, and a calculation can end in one that is up to 0.1 eV per atom above the lowest, with another gap and another ranking of the magnetic orders.", "The moments on neptunium are the spins alone, without the orbital moment, which opposes the spin and is usually as large or larger. The real moments on neptunium, and their order, may be quite different, or they may vanish."], "caution": "Some of these results are doubtful; see the notes after them.", "structure": {"cell": {"a": 5.822, "c": 7.16}, "sites": [["K", "1a", 0, 0, 0], ["K", "2d", "1/3", "2/3", 0.342], ["Ni", "1b", 0, 0, 0.5], ["Np", "2d", "1/3", "2/3", 0.8208], ["O", "3e", 0.5, 0, 0], ["O", "6i", 0.17, 0.83, 0.6691]], "relaxed_in": "r²SCAN+U (U = 2.4 eV on Ni)", "starting_structure": "a calculated one from the Alexandria database"}, "values": {"magnetic_order": "antiferromagnetic", "kind_of_order_is_decided_in_this_method": true, "net_moment_μB_per_formula_unit": 0.0, "site_moments_μB": {"Ni": [1.68, -1.68], "Np": [0.61, -0.61]}, "with_spin_orbit": {"sizes_of_spin_moments_μB": {"Ni": 1.68, "Np": 0.55}}, "without_it_on_the_same_k_points": {"sizes_of_spin_moments_μB": {"Ni": 1.68, "Np": 0.61}}, "list_of_orders": [{"order": "the ground state's order (spins opposed in none of the Ni–Np pairs at 4.07 Å and all of the Np–Np pairs at 4.23 Å)", "energy_meV_per_magnetic_atom": -4.9}, {"order": "parallel spins", "energy_meV_per_magnetic_atom": 0}, {"order": "spins opposed in 1/3 of the Ni–Np pairs at 4.07 Å and 2/3 of the Np–Np pairs at 4.23 Å", "energy_meV_per_magnetic_atom": 7.2}, {"order": "spins opposed in all of the Ni–Np pairs at 4.07 Å and all of the Np–Np pairs at 4.23 Å (0.4 μB on Np)", "energy_meV_per_magnetic_atom": 30}, {"order": "Ni opposed to Np (spins opposed in all of the Ni–Np pairs at 4.07 Å and none of the Np–Np pairs at 4.23 Å) (0.4 μB on Np)", "energy_meV_per_magnetic_atom": 32}]}, "ground_state": {"method": "r²SCAN+U", "program": "dft", "energy_above_hull_meV_per_atom": 66}, "notes_on_the_results": {"notes": ["By their coarse meshes of k-points, the list's energies can be several meV off.", "Spins are parallel out to 4.07 Å, and opposed in all of the Np–Np pairs at 4.23 Å and in none at 5.69 Å. The spins form (001) layers 2.3 to 2.6 Å apart, three up and three down. The pairs that O bridges at over 140° are Ni–O–Np at 4.07 Å (178°), all parallel; and Np–O–Np at 4.23 Å (180°), all opposed.", "This is the lowest state found from 11 collinear starts. The list's distances and energies, per Ni or Np atom, are from rougher runs with fewer k-points, on the structure relaxed from parallel spins. With the full k-points, and relaxed only where that promised a gain, this state lies 4.9 meV per Ni or Np atom below parallel spins. Relaxing this order promised next to no gain, so its structure is the one to which the parallel start relaxed. The list leaves out further states, from +10.1 up.", "The electrons with a U may settle in several states, and this is the lowest that a search found in this cell.", "The ground state's Fermi level lies less than 0.1 eV above a gap of about 0.4 eV, with 2 electrons between them for every 30 atoms, and less than 0.1 eV below a gap of about 1.4 eV, with 2 holes between them for every 30 atoms. r²SCAN puts the filled 5f levels of neptunium too high and the empty ones too low, which can close a gap.", "The crystal comes out as a metal with its U, which suits insulators: a U favours moments, and an order of charges or orbitals that would open a gap can be missed."]}}